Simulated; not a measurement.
{"stack_from_the_bottom_up": "RuAl(110) | about 10 Å of melt-quenched W2C | RuAl(110)", "subject": "The electrical resistance and the adhesion of a thin melt-quenched film between two conductors, as at the floor of a via in a chip's wiring.", "series": ["Conductors on both sides of about 10 Å of melt-quenched W2C (what changes is the conductor)", "Liners between two crystals of RuAl(110) (what changes is the liner, which is one sheet, a film of about 1 nm, or a few such films)"], "method": {"structure": "Plane-wave PAW r²SCAN in our DFT code, at 0 K, with a smooth cutoff centred on 450 eV and no spin–orbit coupling. The slab has 180 atoms and 76 Å², with vacuum beyond it and a dipole correction. Its crystals share one plane lattice, at which each bulk was relaxed along the normal. Each lead's outer planes keep that bulk's spacing, and the upper ones move as one block. The rest was relaxed with 12 k-points in the plane and 0.2 eV of Gaussian smearing, without spin.", "search": "The film's atoms were placed at random and heated to 5250 K between frozen leads, at a chosen density, on the learned potential PET-MAD-XS. It was cooled at once or within up to 7 ps (with every mass set to 40 u), and then briefly warmed to 700 K with the leads and its thickness free. Of 45 such quenches, PET-MAD picked the lowest that kept both leads whole and were nowhere much ordered, or else the least ordered. r²SCAN relaxed 3, which can order one further, and its lowest is given. So they're small samples of a very fast quench, chosen against order, and neither the film's lowest form nor a deposited film.", "resistance": "Landauer transmission at zero bias between two semi-infinite perfect crystals, from plane-wave PAW DFT in our DFT code, in r²SCAN, PBEsol and LAK (the meta-GGA of Lebeda, Aschebrock and Kümmel), all on one structure. The junction's potential comes from a slab of 300 atoms, with about 15 Å or more of each crystal, k-points that span 38 Å or more, a Gaussian smearing of 0.1 eV and no search for lower electronic states. Each crystal's potential comes from a bulk run of its own. The plane waves fade out smoothly around 450 eV in r²SCAN, 390 eV in PBEsol and 570 eV in LAK. The conductance per area, G, is averaged over the electrons' energies at 300 K, with the atoms at rest, and is summed over 74 inequivalent k-points in r²SCAN, on a fixed mesh of 12×12. With G₁ and G₂ the perfect crystals' ballistic conductances, the specific resistance is 1/G − (1/G₁ + 1/G₂)/2, a formula that takes the arriving electrons' directions to be randomised. 1 fΩ m² is 10⁻¹⁵ Ω m².", "adhesion": "The stack is parted at the weakest rigid cut that was found, which may run through the film, along one of its faces or just inside a lead. The rigid work of separation leaves each half's atoms as they were. The potentials ranked 79 partings, and r²SCAN their best 3. The relaxed work is the same cut's, and is lowered by any energy that the quenched film frees by rearranging, so that cut or another may relax to much less. The whole film is also parted rigidly from each lead, which strips off any of its light atoms that have bonded to that lead, and can leave one with no neighbour. Each half keeps the stack's plane lattice, and for the relaxed work was shaken and relaxed by r²SCAN, with no search for reconstructions. The energies are single points with 22 k-points and 0.15 eV of smearing, extrapolated to none, each with a search for lower electronic states, which tries other magnetic orders in r²SCAN only. PBEsol and RPBE use r²SCAN's structures, scaled evenly to their own mean volume of the two leads."}, "checks_and_errors": {"resistance": "This method missed its lab check. On sharp joins of 27 pairs of elemental metals, the main method differed from the resistances measured in cold, mostly sputtered multilayers by a factor of 1.8 on average, with 16 too high, and several off by over threefold. A magnet counted by a quarter of the sum of its two spins' resistances. Without the 4 pairs that mix most in those samples the mean factor was 1.6. Where two pairs' measurements differ by over 75%, it ordered them rightly 83% of the time. Through a layer of h-BN it was many orders of magnitude under the one measurement, whose transferred sheet may not have been in clean contact. We found no usable measurement for a conducting liner, a residue or a compound's join. As a second code, SIESTA with TBtrans repeated 88 of our smaller junctions in PBEsol, on the same structures and by the same formula. Of those, 53 had a liner or residue, and 81 were drawn at random. It gave no result on 2 more. It hadn't finished 2 more. Our DFT code's whole resistance differed from SIESTA's by a median 1.9%, and by at most 17%.", "adhesion": "Works of adhesion missed our lab check, on 12 similar pairs, nearly all with Cu. Clean cells at 0 K differed from the measurements, most of which were made hot, by 99% of their size on average (10 too high).", "our_tests_of_these_stacks": "In 12 stacks without a quenched film, longer leads with refined k-points moved the resistance by under 4%, but by 9% through graphene, and in eight denser k-points moved the work by under 1%. The other samples show how much the arrangement matters. No wider repeat or slower quench was tried.", "limits": "Each sample is one small periodic patch, whose atoms are at rest. Semilocal functionals can make an oxide or a nitride conduct too well."}, "layers_in_r²SCAN": {"lower RuAl": {"crystal": "CsCl type", "surface_cells": 6, "principal_strains_in_the_plane_percent": [0.0, 0.0], "strain_along_the_normal_percent": 0.0}, "W2C": {"atoms": {"W": 40, "C": 20}, "atoms_per_nm2": 79.5, "range_of_their_heights_A": 9.31}, "upper RuAl": {"crystal": "CsCl type", "surface_cells": 6, "principal_strains_in_the_plane_percent": [0.0, 0.0], "strain_along_the_normal_percent": 0.0, "least_angle_between_its_closest_rows_and_those_of_the_crystal_below_deg": 0}}, "resistance": {"by_method": {"r²SCAN": {"specific_resistance_fOhm_m2": 3.63, "conductance_per_fOhm_m2": 0.2291, "perfect_crystal's_ballistic_conductance_per_fOhm_m2": 1.36, "percent_of_channels_reflected": 83.2, "change_in_the_resistance_on_every_other_k_point_percent": -0.6}, "PBEsol": {"specific_resistance_fOhm_m2": 3.37, "conductance_per_fOhm_m2": 0.2437, "perfect_crystal's_ballistic_conductance_per_fOhm_m2": 1.36, "percent_of_channels_reflected": 82.1, "change_in_the_resistance_on_every_other_k_point_percent": -0.8}, "LAK": {"specific_resistance_fOhm_m2": 3.89, "conductance_per_fOhm_m2": 0.2159, "perfect_crystal's_ballistic_conductance_per_fOhm_m2": 1.36, "percent_of_channels_reflected": 84.1, "change_in_the_resistance_on_every_other_k_point_percent": -0.6}}, "range_across_methods_as_percent_of_their_mean": 14.4, "what_it_adds_to_a_via_of_10_by_10_nm_in_r²SCAN_ohm": 36.3}, "adhesion": {"the weakest cut": {"rigid_work_of_separation_J_m2": {"r²SCAN": 4.57, "PBEsol": 4.71, "RPBE": 3.84}, "relaxed_work_of_separation_J_m2": {"r²SCAN": 4.39, "PBEsol": 4.53, "RPBE": 3.67}, "where": "The cut leaves the film whole, and tears 6 Al + 6 Ru from the lower lead.", "work_functions_of_the_relaxed_faces_in_r²SCAN_eV": {"lower half": 4.77, "upper half": 4.6}}, "lower RuAl | W2C": {"rigid_work_of_parting_the_whole_film_from_that_lead_J_m2": {"r²SCAN": 5.52, "PBEsol": 5.79, "RPBE": 4.8}}, "W2C | upper RuAl": {"rigid_work_of_parting_the_whole_film_from_that_lead_J_m2": {"r²SCAN": 5.31, "PBEsol": 5.6, "RPBE": 4.61}}}, "other_samples": [{"r²SCAN_energy_over_the_given_form_J_m2": 0.314, "r²SCAN_specific_resistance_fOhm_m2": 3.92, "r²SCAN_rigid_work_of_separation_J_m2": 4.48, "r²SCAN_relaxed_work_of_separation_J_m2": 4.31, "notes": ["The film is disordered, apart from any layering.", "The cut leaves the film whole, and tears 6 Al + 6 Ru from the lower lead.", "As the halves relaxed, none of the film's 60 atoms moved by over 0.5 Å, and the furthest went 0.2 Å."]}, {"r²SCAN_energy_over_the_given_form_J_m2": 0.429, "r²SCAN_specific_resistance_fOhm_m2": 3.68, "r²SCAN_rigid_work_of_separation_J_m2": 4.61, "r²SCAN_relaxed_work_of_separation_J_m2": 4.48, "notes": ["The film is disordered, apart from any layering.", "The cut leaves the film whole, and tears 6 Al + 6 Ru from the upper lead.", "As the halves relaxed, none of the film's 60 atoms moved by over 0.5 Å, and the furthest went 0.2 Å."]}], "with_copper_for_comparison": {"Cu(111) | about 10 Å of melt-quenched W2C | Cu(111)": {"specific_resistance_fOhm_m2": {"r²SCAN": 2.31, "PBEsol": 2.24, "LAK": 2.4}, "rigid_work_of_separation_J_m2": {"r²SCAN": 3.12, "PBEsol": 3.26, "RPBE": 2.25}, "notes": ["The cut leaves the film whole, and tears 14 Cu from the upper lead (whose planes have 14)."]}}, "bonds_and_charges_in_r²SCAN": {"W2C": {"its_atoms": {"W": {"atoms": 40, "mean_bader_charge_e": 0.73, "mean_hirshfeld_moment_muB": 0.0}, "C": {"atoms": 20, "mean_bader_charge_e": -1.56, "mean_hirshfeld_moment_muB": 0.0}}, "their_neighbours": {"C-C": {"shortest_A": 2.6}, "C-Al": {"shortest_A": 2.2, "within_2.36_A": {"for_each_atom": 0.1, "mean_A": 2.23}}, "C-Ru": {"shortest_A": 2.01, "within_2.65_A": {"for_each_atom": 0.3, "mean_A": 2.13}}, "C-W": {"shortest_A": 1.98, "within_2.65_A": {"for_each_atom": 5.3, "mean_A": 2.17}}, "W-C": {"shortest_A": 1.98, "within_2.65_A": {"for_each_atom": 2.6, "mean_A": 2.17}}, "W-Al": {"shortest_A": 2.64, "within_3.19_A": {"for_each_atom": 0.7, "mean_A": 2.88}}, "W-Ru": {"shortest_A": 2.5, "within_3.48_A": {"for_each_atom": 0.9, "mean_A": 2.86}}, "W-W": {"shortest_A": 2.5, "within_3.48_A": {"for_each_atom": 9.3, "mean_A": 2.94}}}, "the_leads'_atoms_that_it_touches_beyond_that_range": {"Al": {"atoms": 12, "mean_bader_charge_e": 2.04, "mean_hirshfeld_moment_muB": 0.0}, "Ru": {"atoms": 12, "mean_bader_charge_e": -1.61, "mean_hirshfeld_moment_muB": 0.0}}}, "the leads' deeper relaxed planes": {"lower RuAl": {"Al": {"atoms": 12, "mean_bader_charge_e": 2.1, "mean_hirshfeld_moment_muB": 0.0}, "Ru": {"atoms": 12, "mean_bader_charge_e": -2.25, "mean_hirshfeld_moment_muB": 0.0}}, "upper RuAl": {"Ru": {"atoms": 12, "mean_bader_charge_e": -2.24, "mean_hirshfeld_moment_muB": -0.01}, "Al": {"atoms": 12, "mean_bader_charge_e": 2.11, "mean_hirshfeld_moment_muB": 0.0}}}, "net_bader_charge_e_per_nm2": {"lower RuAl": 1.1, "W2C": -2.5, "upper RuAl": 1.4}}, "notes": ["The film is disordered, apart from any layering: in its most ordered slice of 16 heavy atoms, the strongest Bragg peak off the normal has 0.81 of a lattice's amplitude, against 0.70 for random places.", "Of its 20 C atoms, the lower lead bonds to 2 and the upper to 2.", "As the halves relaxed, 2 of the film's 60 atoms moved by over 0.5 Å, and the furthest went 0.6 Å.", "r²SCAN found moments of up to 0.3 μB in the stack, 0.3 μB in the lower half, 0.4 μB in the upper half, 0.4 μB in the rigid lower half and 0.3 μB in the rigid upper half, counting the slab's far faces. The other methods' single points lost them, so those moments may be an artefact of r²SCAN."], "structure": {"about": "The relaxed slab. Its first 24 atoms and its next 24 are perfect crystal, which the lower and the upper lead continue.", "cell_A": [[8.9491, 0.0, 0.0], [2.983, 8.4373, 0.0], [0.0, 0.0, 43.0]], "atoms_A": [["Al", 4.475, 2.109, 8.609], ["Al", 4.475, 6.328, 8.609], ["Al", 1.492, 2.109, 8.609], ["Al", 10.441, 6.328, 8.609], ["Al", 7.458, 2.109, 8.609], ["Al", 7.458, 6.328, 8.609], ["Ru", 2.983, 0.0, 8.609], ["Ru", 2.983, 4.219, 8.609], ["Ru", 0.0, 0.0, 8.609], ["Ru", 8.949, 4.219, 8.609], ["Ru", 5.966, 0.0, 8.609], ["Ru", 5.966, 4.219, 8.609], ["Al", 4.475, 0.0, 6.5], ["Al", 4.475, 4.219, 6.5], ["Al", 1.492, 0.0, 6.5], ["Al", 1.492, 4.219, 6.5], ["Al", 7.458, 0.0, 6.5], ["Al", 7.458, 4.219, 6.5], ["Ru", 5.966, 6.328, 6.5], ["Ru", 2.983, 2.109, 6.5], ["Ru", 2.983, 6.328, 6.5], ["Ru", 8.949, 2.109, 6.5], ["Ru", 8.949, 6.328, 6.5], ["Ru", 5.966, 2.109, 6.5], ["Ru", 8.266, 6.853, 33.606], ["Ru", 8.266, 2.634, 33.606], ["Ru", 11.249, 6.853, 33.606], ["Ru", 2.3, 2.634, 33.606], ["Ru", 5.283, 6.853, 33.606], ["Ru", 5.283, 2.634, 33.606], ["Al", 6.774, 4.744, 33.606], ["Al", 6.774, 0.525, 33.606], ["Al", 9.757, 4.744, 33.606], ["Al", 0.808, 0.525, 33.606], ["Al", 3.791, 4.744, 33.606], ["Al", 3.791, 0.525, 33.606], ["Ru", 8.266, 4.744, 35.716], ["Ru", 8.266, 0.525, 35.716], ["Ru", 2.3, 4.744, 35.716], ["Ru", 2.3, 0.525, 35.716], ["Ru", 5.283, 4.744, 35.716], ["Ru", 5.283, 0.525, 35.716], ["Al", 6.774, 2.634, 35.716], ["Al", 9.757, 6.853, 35.716], ["Al", 9.757, 2.634, 35.716], ["Al", 3.791, 6.853, 35.716], ["Al", 3.791, 2.634, 35.716], ["Al", 6.774, 6.853, 35.716], ["Al", 1.502, 0.04, 14.887], ["Al", 1.47, 4.146, 14.784], ["Al", 7.448, 0.017, 14.896], ["Al", 7.418, 4.192, 14.771], ["Al", 4.501, 0.05, 14.813], ["Al", 4.481, 4.216, 14.933], ["Ru", 2.989, 6.381, 15.222], ["Ru", 8.84, 2.118, 15.04], ["Ru", 9.066, 6.359, 14.912], ["Ru", 5.963, 2.083, 15.063], ["Ru", 6.074, 6.366, 15.131], ["Ru", 2.968, 2.126, 15.028], ["Al", 4.472, 6.332, 12.879], ["Al", 1.482, 2.093, 12.823], ["Al", 10.488, 6.324, 12.791], ["Al", 7.443, 2.104, 12.783], ["Al", 7.455, 6.323, 12.798], ["Al", 4.467, 2.097, 12.815], ["Ru", 2.997, 4.211, 12.83], ["Ru", 0.002, -0.008, 12.87], ["Ru", 8.945, 4.204, 12.782], ["Ru", 8.964, 8.428, 12.806], ["Ru", 5.935, 4.226, 12.843], ["Ru", 5.965, 8.423, 12.833], ["Al", 4.474, 4.218, 10.704], ["Al", 1.488, 0.003, 10.721], ["Al", 1.499, 4.224, 10.702], ["Al", 7.47, 0.001, 10.708], ["Al", 7.443, 4.22, 10.704], ["Al", 4.47, 0.001, 10.707], ["Ru", 2.979, 2.109, 10.708], ["Ru", 2.999, 6.328, 10.713], ["Ru", 8.954, 2.107, 10.702], ["Ru", 8.952, 6.329, 10.702], ["Ru", 5.957, 2.111, 10.699], ["Ru", 5.957, 6.328, 10.714], ["Ru", 5.375, 4.74, 27.133], ["Ru", 5.261, 0.535, 27.231], ["Ru", 8.223, 4.824, 27.067], ["Ru", 8.273, 0.547, 27.194], ["Ru", 2.222, 4.752, 27.137], ["Ru", 2.304, 0.568, 27.229], ["Al", 3.782, 2.688, 27.363], ["Al", 6.722, 6.919, 27.341], ["Al", 6.791, 2.579, 27.418], ["Al", 9.765, 6.916, 27.377], ["Al", 9.741, 2.611, 27.412], ["Al", 3.793, 6.833, 27.271], ["Ru", 5.279, 2.63, 29.411], ["Ru", 8.256, 6.841, 29.368], ["Ru", 8.268, 2.638, 29.423], ["Ru", 11.267, 6.85, 29.363], ["Ru", 2.3, 2.636, 29.414], ["Ru", 5.267, 6.845, 29.364], ["Al", 3.789, 0.526, 29.429], ["Al", 6.773, 4.748, 29.394], ["Al", 6.776, 0.515, 29.423], ["Al", 9.771, 4.752, 29.36], ["Al", 0.803, 0.518, 29.421], ["Al", 3.792, 4.738, 29.374], ["Ru", 5.284, 0.518, 31.519], ["Ru", 8.271, 4.742, 31.5], ["Ru", 8.267, 0.524, 31.519], ["Ru", 2.298, 4.747, 31.499], ["Ru", 2.297, 0.519, 31.517], ["Ru", 5.281, 4.748, 31.504], ["Al", 6.775, 6.849, 31.497], ["Al", 6.766, 2.638, 31.519], ["Al", 9.759, 6.852, 31.491], ["Al", 9.764, 2.636, 31.52], ["Al", 3.788, 6.851, 31.503], ["Al", 3.792, 2.635, 31.517], ["W", 2.157, 0.863, 19.701], ["C", 4.728, 7.458, 18.703], ["W", 6.712, 6.919, 22.53], ["W", 8.336, 0.947, 22.882], ["C", 3.854, 1.983, 23.858], ["W", 5.222, 5.316, 20.962], ["W", 7.437, 2.702, 20.637], ["W", 3.728, 3.907, 22.878], ["C", 5.867, 2.498, 18.934], ["W", 2.356, 5.427, 21.033], ["C", 10.382, 5.677, 16.423], ["C", 5.253, 7.71, 23.902], ["C", 6.957, 0.731, 21.256], ["W", 5.538, 0.546, 19.597], ["W", 6.63, 6.951, 19.496], ["W", 4.048, 3.084, 19.896], ["W", 2.273, 2.649, 25.022], ["W", 4.935, 5.831, 17.415], ["C", 6.911, 5.285, 16.607], ["C", 9.826, 4.122, 25.736], ["W", 6.688, 0.581, 25.07], ["W", 11.366, 8.208, 20.152], ["W", 6.661, 4.279, 23.169], ["C", 8.433, 2.858, 18.515], ["C", 6.719, 4.422, 25.439], ["C", 8.041, 7.308, 20.95], ["C", 3.124, 5.445, 24.019], ["C", 5.538, 3.384, 21.595], ["W", 11.085, 6.88, 24.95], ["W", 8.271, 2.861, 24.994], ["C", 3.902, 1.202, 20.843], ["W", 9.616, 7.339, 22.381], ["C", 2.997, 4.773, 19.184], ["C", 8.326, 5.765, 18.785], ["W", 1.218, 3.406, 19.378], ["W", 3.824, 0.17, 25.038], ["W", 10.033, 4.732, 23.589], ["W", 5.039, 5.823, 24.824], ["W", 5.299, 2.759, 25.098], ["W", 8.293, 6.435, 25.022], ["W", 2.854, 4.236, 17.223], ["W", 4.531, 2.203, 17.204], ["C", 10.13, 8.184, 18.268], ["W", 8.48, 5.223, 20.933], ["W", 8.757, 4.446, 17.028], ["W", 5.361, 1.541, 22.432], ["W", 8.383, 7.323, 17.214], ["C", 8.415, 3.076, 22.918], ["W", 3.174, 8.052, 17.404], ["C", 0.902, 0.57, 21.404], ["W", 0.91, 0.414, 25.092], ["W", 3.093, 0.048, 17.194], ["W", 1.179, 2.836, 21.811], ["C", 8.312, 5.746, 23.046], ["W", 6.651, 4.377, 18.637], ["W", 1.292, 1.988, 17.105], ["W", 7.224, 1.665, 17.417], ["W", 10.378, 6.089, 18.646], ["W", 2.64, 0.901, 22.547], ["W", 3.756, 7.103, 22.538]]}, "run_times": ["r²SCAN relaxation of a bulk crystal, in our DFT code (2 atoms): 8 s on 16 vCPUs (AMD EPYC).", "r²SCAN relaxation of the bulk crystals on their common plane lattice, in our DFT code (2 atoms): 9 s on 16 vCPUs (AMD EPYC).", "melting and quenching of the film with the learned potentials PET-MAD-XS and PET-MAD (180 atoms): 1,141 s on 16 vCPUs (Intel Xeon).", "r²SCAN relaxation of the stack, in our DFT code, 3 runs (180 atoms): 1,406 to 2,656 s each on 32 vCPUs (AMD EPYC, Intel Xeon).", "r²SCAN single point, in our DFT code, 17 runs (120 to 180 atoms): 85 to 202 s each on one H100.", "search for the weakest rigid cut with the learned potentials PET-MAD-XS and PET-MAD, 3 runs (180 atoms): 169 to 176 s each on 16 vCPUs (AMD EPYC).", "r²SCAN single point, in our DFT code, 14 runs (36 to 60 atoms): 691 to 2,623 s each on 16 vCPUs (AMD EPYC, Intel Xeon).", "r²SCAN relaxation of one of the parted halves, in our DFT code, 3 runs (48 atoms): 49 to 190 s each on 16 vCPUs (AMD EPYC, Intel Xeon).", "PBEsol relaxation of a bulk crystal, in our DFT code (2 atoms): 9 s on 16 vCPUs (AMD EPYC).", "PBEsol single point, in our DFT code, 4 runs (48 to 60 atoms): 156 to 346 s each on 16 vCPUs (AMD EPYC, AMD EPYC 9755, Intel Xeon).", "RPBE relaxation of a bulk crystal, in our DFT code (2 atoms): 11 s on 16 vCPUs (AMD EPYC).", "RPBE single point, in our DFT code, 4 runs (48 to 60 atoms): 275 to 719 s each on 16 vCPUs (AMD EPYC, Intel Xeon).", "r²SCAN relaxation of one of the parted halves, in our DFT code, 3 runs (132 atoms): 27 to 36 s each on one H100.", "PBEsol single point, in our DFT code, 5 runs (120 to 180 atoms): 23 to 36 s each on one H100.", "RPBE single point, in our DFT code, 5 runs (120 to 180 atoms): 29 to 33 s each on one H100.", "r²SCAN transmission in our DFT code, 3 runs (300 atoms): 115 to 137 s each on one H100.", "PBEsol transmission in our DFT code (300 atoms): 100 s on one H100.", "LAK transmission in our DFT code (300 atoms): 180 s on one H100."]}